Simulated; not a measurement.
{"formula": "Zr0.25Hf0.75CuSi2", "space_group": "P4/nmm", "property": "random alloy", "of": {"alloy": "Zr1-xHfxCuSi2", "x": 0.75}, "method": {"name": "r²SCAN on a special quasirandom cell of 64 atoms, at 0 K and without the entropy of mixing", "program": "The DFT code, and icet 4.0 for the arrangement", "known_error": "We have no test on such alloys, and in our tests on eight alloys of two metals, the mixing energy missed the measured or fitted one by 17 meV per atom on average, and by 48 in Cu–Au."}, "notes": ["Neither end member was found to have moments, and the cell was calculated without spin.", "The cell holds only 4 Zr atoms, so it is a rough stand-in for a random alloy.", "The distances are means over each shared site's 12 nearest atoms.", "The formation energy is relative to hcp Hf, ω-Zr (lower in r²SCAN than its usual form), fcc Cu and diamond Si."], "values": {"mixing_energy_meV_per_atom": 0.3, "interaction_parameter_eV_per_shared_site": 0.006, "formation_energy_eV_per_atom": -0.491, "density_g_per_cm3": 7.57, "volume_Å3_per_atom": 15.15, "volume_above_vegards_law_percent": -0.1, "mean_nearest_neighbour_distances_Å": {"Zr–Cu": 3.02, "Zr–Si": 2.77, "Hf–Cu": 3.01, "Hf–Si": 2.76}}, "structure": {"origin_choice": 2, "cell": {"a": 3.672, "c": 8.99}, "sites": [[{"Zr": 0.25, "Hf": 0.75}, "2c", 0.25, 0.25, 0.2654], ["Cu", "2a", 0.75, 0.25, 0], ["Si", "2b", 0.75, 0.25, 0.5], ["Si", "2c", 0.25, 0.25, 0.8304]], "relaxed_in": "r²SCAN", "starting_structure": "one between the relaxed ZrCuSi2 and HfCuSi2, both begun in the structure of ZrCuSi2, which is a calculated one from the Materials Project"}, "ground_state": {"method": "r²SCAN", "program": "dft", "energy_above_hull_meV_per_atom": 16}, "notes_on_the_results": {"notes": ["Among measured and predicted phases the hull is of Hf3Cu4Si6 (I4/mmm), ZrCu2Si2 (I4/mmm), Hf4CuSi4 (C2/m) and Si, and lies 16 meV per atom below the end members in this structure, from which the mixing energy is taken.", "The mixing energy takes the end members on the cell's own k-points, and would be 0.1 meV per atom with them on their usual meshes. In our tests on small cells of metals, the k-points left errors of up to 4 meV per atom in the mixing energy.", "The structure is the supercell's average, in ZrCuSi2's symmetry, and the atoms lie up to 0.02 Å from its sites. A learned potential took the relaxation's first steps, and DFT finished it."]}, "run_times": {"this_property": ["r²SCAN single point, 5 runs (8 atoms): from 6 s (256 k-points, light settings) to 12 s (726 k-points) on 4 vCPUs (AMD EPYC), summing to 44 s.", "r²SCAN relaxation (8 atoms, 294 k-points, 4 steps): 9 s on 4 vCPUs (AMD EPYC).", "r²SCAN single point with band energies (8 atoms, 384 k-points, bands at 178 k-points): 11 s on 4 vCPUs (AMD EPYC).", "The learned potential PET-MAD, first guess at the structure, which DFT may not use (8 atoms): 14 s on 4 vCPUs (AMD EPYC).", "r²SCAN single point, 5 runs (8 atoms): from 8 s (256 k-points, light settings) to 16 s (726 k-points) on 4 vCPUs (AMD EPYC), summing to 58 s.", "r²SCAN single point, 3 runs: from 22 s (8 atoms, 960 k-points) to 5.0 min (64 atoms, 120 k-points) on 16 vCPUs (AMD EPYC), summing to 5.7 min.", "r²SCAN relaxation (8 atoms, 294 k-points, 5 steps): 13 s on 4 vCPUs (AMD EPYC).", "r²SCAN relaxation (64 atoms, 48 k-points, 4 steps): 2.7 min on 16 vCPUs (AMD EPYC).", "r²SCAN single point with band energies (8 atoms, 384 k-points, bands at 178 k-points): 17 s on 4 vCPUs (AMD EPYC).", "The learned potential PET-MAD, relaxations of the shaken end members, with the choice of their supercell (64 atoms): 28 s on 4 vCPUs (AMD EPYC).", "icet and the learned potential PET-MAD, search for a special quasirandom structure, and its relaxation to start DFT from (64 atoms): 28 s on 4 vCPUs (AMD EPYC).", "Together these used 2.5 vCPU-hours.", "Its runs, timed or not, include those on its pure end members."]}}